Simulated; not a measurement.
{"material": "amorphous Zn₆₉Mg₁₇In₁₄ oxide", "family": "amorphous oxide semiconductors", "design": {"base": "Zn", "second": "In", "second_percent": 14, "third": "Mg", "third_percent": 17, "fourth": null, "fourth_percent": 0}, "nominal_atomic_percent": {"In": 6.76, "Mg": 8.21, "O": 51.69, "Zn": 33.33}, "method": "One cell of this glass, which learned potentials quenched from the melt and DFT then relaxed. One cell's values scatter about the glass's. Springs kept the hot anions from pairing. So fast a quench leaves more disorder than a real glass has, and the composition may really crystallise or unmix. VASP then calculated the cells in r²SCAN+rVV10 at one k-point, without spin. A cell counts as relaxed if no force is over 0.15 eV/Å. A learned potential proposes how the ions follow a strain or a field, and directions in which it slides are pinned. That can leave one cell's modulus a fifth too high. The moduli are Voigt's averages, an upper bound. Neighbours are counted within 1.32 times the cation's usual distance to its three nearest anions, and their means are over the cations. The mean bond length averages each kind of bond's median. The formation energy is from the elements' crystals and molecules, whose runs had their own cutoff and k-meshes, with no correction. The electrons' responses are plain r²SCAN's. ε∞ is from our DFT code, by perturbation theory on a 3×3×3 mesh, with the cells as VASP had relaxed them. The ions' part of κ is VASP's, with Born charges from a finite field at one k-point. The spectrum is VASP's, of independent electrons on a 3×3×3 mesh, with the empty bands raised by HSE06's shift. Tauc's line is fitted where α is 30,000 to 200,000 per cm, and no gap is given where it ends well below the cells' lowest transitions. The index is at 633 nm, from our DFT code's ε∞, with that spectrum's dispersion.", "check_against_measurements": {"summary": "Against measurements on dense films and bulk glasses of oxides and oxynitrides, this method's mean error, and its root-mean-square error in a change, were: density 1% low and 5% (45 cases); Young's modulus 18% low and 21% (29 cases); index 1% high and 3% (34 cases); dielectric constant κ 3% low and 37% (76 cases); Tauc gap 13% low and 23% (31 cases, and 1 with no value). Over amorphous materials of all sorts, they were 1% high and 2% for 50 bond lengths, and 1% high and 13% for 53 coordination numbers. No formation energy or thermal conductivity was compared. Those cases had ε∞ from VASP's finite field at one k-point, so the index and κ with our DFT code's ε∞ haven't been compared with measurements.", "properties": {"density": {"bar": "met", "least_change_taken_as_resolved": "12%"}, "Young's modulus": {"bar": "missed, with an error in a change of 21% (23% among films), against a bar of 11% and 64% for predicting no change", "least_change_taken_as_resolved": "26%"}, "refractive index": {"bar": "missed, with an error in a change of 4.1% among films, against a bar of 3.5% and 19% for predicting no change", "least_change_taken_as_resolved": "7%"}, "dielectric constant κ": {"bar": "missed, with an error in a change of 37% (45% among films), against a bar of 15% and 90% for predicting no change", "least_change_taken_as_resolved": "57%"}, "mean bond length": {"bar": "missed, with an error in a change of 2.7% among films, against a bar of 2% and 22% for predicting no change", "least_change_taken_as_resolved": "4%"}, "mean coordination number": {"bar": "missed, with an error in a change of 13% (15% among films), against a bar of 10% and 69% for predicting no change", "least_change_taken_as_resolved": "17%"}}}, "atoms_in_the_cell": {"In": 6, "Mg": 9, "O": 52, "Zn": 34}, "density_g_per_cm3": 5.409, "youngs_modulus_gpa": 111.32, "mean_coordination": 4.367, "mean_bond_length_angstrom": 2.021, "formation_energy_ev_per_atom": -1.8, "static_dielectric_constant": 12.602, "refractive_index": 2.081, "bulk_modulus_gpa": 109.489, "shear_modulus_gpa": 41.833, "electronic_dielectric_constant": 4.089, "hse06_gap_between_levels_at_gamma_ev": 2.637, "failures": [], "structure_from_the_learned_potential": {"cubic_cell_side_angstrom": 10.71, "positions_angstrom": {"In": [[6.67, 7.87, 9.178], [7.494, 5.073, 6.333], [6.462, 2.018, 5.113], [5.972, 9.607, 4.2], [0.58, 0.681, 0.507], [4.919, 6.528, 3.646]], "Mg": [[0.985, 4.544, 10.356], [8.975, 8.298, 6.971], [8.262, 0.08, 9.569], [10.496, 5.816, 6.946], [9.773, 6.082, 1.15], [3.201, 3.027, 10.579], [6.566, 6.742, 1.322], [3.815, 1.27, 2.564], [6.669, 10.229, 7.156]], "O": [[7.652, 9.103, 5.484], [10.149, 1.32, 4.597], [3.321, 7.477, 2.14], [1.342, 2.571, 0.076], [3.213, 5.215, 3.74], [3.131, 3.065, 6.227], [5.253, 7.237, 10.612], [7.96, 1.102, 6.532], [0.649, 1.813, 7.475], [0.489, 4.549, 5.138], [6.466, 7.927, 2.91], [2.685, 10.414, 7.615], [4.591, 10.202, 2.663], [7.622, 10.347, 0.746], [2.952, 4.938, 0.148], [4.07, 5.752, 7.909], [9.067, 6.631, 5.672], [4.281, 8.264, 4.919], [1.418, 10.321, 2.078], [8.759, 6.027, 2.817], [8.032, 7.178, 0.152], [5.858, 5.197, 2.238], [7.448, 3.005, 1.587], [3.891, 2.516, 8.857], [2.116, 10.012, 4.699], [9.292, 4.099, 7.05], [5.891, 6.008, 5.402], [7.197, 6.103, 8.185], [8.818, 2.033, 9.37], [1.07, 4.716, 8.316], [4.96, 2.526, 3.674], [6.235, 3.35, 6.898], [7.975, 9.241, 8.389], [4.288, 9.993, 10.491], [2.148, 2.238, 3.136], [5.312, 0.23, 5.786], [10.426, 9.651, 6.573], [4.503, 2.042, 0.883], [5.241, 8.654, 7.752], [7.232, 0.601, 3.644], [0.665, 4.987, 1.737], [0.865, 7.396, 3.9], [1.508, 6.961, 6.478], [9.917, 1.842, 1.603], [2.352, 7.9, 9.507], [7.873, 3.644, 4.637], [6.441, 0.694, 8.85], [10.543, 10.224, 9.69], [9.686, 4.712, 10.355], [10.066, 7.173, 8.36], [10.554, 7.862, 0.833], [9.276, 9.078, 3.09]], "Zn": [[3.637, 10.001, 5.924], [10.218, 5.96, 4.085], [5.741, 10.085, 1.109], [3.321, 3.352, 4.327], [2.421, 5.753, 1.945], [3.703, 9.235, 8.764], [2.033, 6.068, 4.91], [2.81, 1.618, 7.557], [9.683, 3.199, 5.171], [8.857, 3.08, 0.298], [7.326, 2.252, 8.055], [9.851, 0.873, 6.503], [8.715, 8.751, 1.21], [8.091, 1.176, 2.048], [0.791, 10.41, 8.026], [4.488, 3.885, 7.477], [4.967, 7.116, 6.633], [1.087, 0.711, 3.797], [8.786, 5.988, 9.242], [7.642, 4.463, 2.934], [0.957, 8.608, 5.511], [2.198, 6.42, 8.179], [1.368, 3.643, 6.684], [0.298, 8.194, 9.71], [4.958, 1.142, 9.859], [4.216, 5.87, 9.824], [3.534, 8.27, 0.433], [3.058, 9.034, 3.273], [0.752, 3.105, 2.1], [0.428, 8.658, 2.497], [5.535, 3.308, 1.919], [8.829, 10.454, 4.424], [8.161, 7.645, 4.087], [10.156, 3.104, 8.47]]}}, "structure_relaxed_by_dft": {"cubic_cell_side_angstrom": 10.675, "positions_angstrom": {"In": [[6.655, 7.855, 9.151], [7.476, 5.056, 6.304], [6.438, 2.013, 5.098], [5.951, 9.574, 4.192], [0.587, 0.676, 0.501], [4.9, 6.512, 3.627]], "Mg": [[0.977, 4.536, 10.34], [8.942, 8.268, 6.937], [8.256, 0.077, 9.538], [10.463, 5.789, 6.905], [9.71, 6.062, 1.135], [3.186, 3.022, 10.534], [6.53, 6.726, 1.308], [3.799, 1.26, 2.551], [6.647, 10.197, 7.134]], "O": [[7.613, 9.056, 5.478], [10.106, 1.32, 4.58], [3.314, 7.448, 2.148], [1.327, 2.568, 0.055], [3.215, 5.196, 3.729], [3.129, 3.053, 6.2], [5.232, 7.24, 10.578], [7.928, 1.09, 6.498], [0.662, 1.803, 7.449], [0.493, 4.531, 5.111], [6.449, 7.906, 2.893], [2.672, 10.374, 7.6], [4.576, 10.166, 2.658], [7.606, 10.306, 0.74], [2.929, 4.93, 0.158], [4.041, 5.749, 7.883], [9.039, 6.602, 5.652], [4.262, 8.231, 4.913], [1.444, 10.278, 2.06], [8.72, 6.012, 2.806], [8.01, 7.135, 0.152], [5.831, 5.183, 2.219], [7.416, 2.991, 1.574], [3.889, 2.522, 8.822], [2.095, 9.982, 4.693], [9.268, 4.081, 7.022], [5.87, 5.979, 5.378], [7.156, 6.077, 8.158], [8.812, 2.02, 9.326], [1.05, 4.684, 8.295], [4.951, 2.507, 3.654], [6.224, 3.345, 6.873], [7.962, 9.211, 8.357], [4.264, 9.97, 10.463], [2.139, 2.226, 3.117], [5.291, 0.239, 5.775], [10.372, 9.626, 6.541], [4.479, 2.027, 0.875], [5.242, 8.636, 7.722], [7.207, 0.59, 3.639], [0.631, 4.975, 1.747], [0.877, 7.362, 3.888], [1.498, 6.935, 6.463], [9.887, 1.827, 1.598], [2.339, 7.884, 9.49], [7.845, 3.633, 4.616], [6.438, 0.687, 8.824], [10.496, 10.184, 9.662], [9.656, 4.691, 10.316], [10.039, 7.143, 8.315], [10.522, 7.821, 0.832], [9.264, 9.045, 3.089]], "Zn": [[3.621, 9.971, 5.907], [10.2, 5.924, 4.043], [5.729, 10.049, 1.104], [3.317, 3.337, 4.305], [2.386, 5.741, 1.957], [3.706, 9.201, 8.732], [2.052, 6.054, 4.904], [2.807, 1.611, 7.529], [9.65, 3.182, 5.147], [8.813, 3.064, 0.287], [7.313, 2.253, 8.03], [9.82, 0.893, 6.502], [8.688, 8.719, 1.217], [8.074, 1.166, 2.057], [0.785, 10.357, 8.001], [4.48, 3.891, 7.443], [4.943, 7.095, 6.609], [1.075, 0.709, 3.795], [8.756, 5.959, 9.199], [7.605, 4.447, 2.918], [0.938, 8.576, 5.495], [2.168, 6.4, 8.17], [1.368, 3.624, 6.648], [0.287, 8.165, 9.674], [4.955, 1.145, 9.822], [4.192, 5.869, 9.797], [3.503, 8.266, 0.454], [3.034, 9.017, 3.262], [0.726, 3.094, 2.113], [0.448, 8.621, 2.484], [5.502, 3.302, 1.895], [8.806, 10.407, 4.434], [8.138, 7.604, 4.075], [10.156, 3.121, 8.468]]}}, "run_times": ["r²SCAN response to a field in our DFT code, 4 runs (97 to 102 atoms): 24 to 31 s each on one H100."]}